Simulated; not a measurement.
{"molecule": "IrFCl2", "what": "How dichlorofluoroiridium ionises, takes up an electron and breaks into ions, in the gas", "formula": "Cl2FIr", "about": "Each species is calculated as one molecule in vacuum, in its lowest form found. Molecules are chosen to fill series, and some have never been made.", "series": ["The ions of MFCl2, in the gas", "The ions of IrCl2X, in the gas", "The ions of IrFₙCl2, in the gas", "The ions of IrF₃₋ₙClₙ, in the gas", "The ions of IrFClₙ, in the gas", "Ions by the loss of F from MFCl2, in the gas", "Ions by the loss of X from IrCl2X, in the gas", "Ions by the loss of F from IrF₃₋ₙClₙ, in the gas", "Ions by the loss of F from IrFClₙ, in the gas", "Ions by the loss of Cl from MFCl2, in the gas", "Ions by the loss of Cl from IrCl2X, in the gas", "Ions by the loss of Cl from IrFₙCl2, in the gas", "Ions by the loss of Cl from IrF₃₋ₙClₙ, in the gas", "Ions by the loss of Cl from IrFClₙ, in the gas"], "method": {"program": "PySCF 2.15.1, with density fitting. Our own code converges most of its orbitals, by direct minimisation, moves the atoms, and does some of its sums in a faster order.", "structures": "Relaxed in ωB97X-D3(BJ) and def2-TZVP (def2-SVP on C and H past 12 atoms), with core potentials beyond Kr, and with diffuse s and p functions for an anion. Differences of its forces gave the harmonic vibrations. Hirshfeld's charges and spins rest on spherical, spin-restricted Hartree–Fock atoms in their ground configurations, with fractional fillings.", "search": "A neutral's shapes, conformers and spins were searched with the learned potential OrbMol-v2, and then with DFT. Each ion was relaxed in its likely spins, first in def2-SVP, from the neutral's structure, from forms that the potential proposed and, with up to 8 atoms, from stretched and bent ones. It's the lowest form that any start reached, even if its bonds changed. Other isomers weren't searched for, and may lie lower.", "energies": "Differences of single points on those structures, with all electrons and scalar relativity (X2C), in x2c-TZVPPall with diffuse s, p and d functions (on H, x2c-TZVPall with a diffuse s). Each electronic state is the lowest found in ωB97X-D3(BJ), and the other methods start from it. Open shells are unrestricted, and so is a singlet where that was found to lower it. The main method is ωB97M-V, whose VV10 term is added after convergence, and B2GP-PLYP is a double hybrid. Each species has the spin that is lowest in ωB97M-V, unless all three other functionals put another lower. PBE0, and r²SCAN more so, tend to spread a hole or an extra electron too widely, which makes such ions too stable. An anion counts only if it holds its electron, in ωB97M-V and at its own structure, since the energy of one that doesn't depends on the basis.", "CCSD(T)": "On BHandHLYP's determinant of the same state, in x2c-QZVPPall with diffuse s to f functions (on H, x2c-TZVPPall with diffuse s and p). The empty orbitals are cut to the natural ones with fillings over about 10⁻⁴, and MP2 adds the rest. The valence is correlated, with the outer core of groups 1 to 12 and the filled d shell of groups 13 and 14. It isn't extrapolated to a complete basis.", "shared_terms": "Every method's value includes the same spin–orbit shift, from two-component X2C with Boettger's screening, in a split-valence basis, with 30% exact and 70% non-collinear Slater exchange, whose spin part is scaled where a transition metal's spin would otherwise change. In tests that scaling itself lowered a state by up to 0.14 eV (2% of an ionisation energy), and which states had it isn't recorded. The shift can also miss much of a degenerate level's lowering, which matters most in small radicals of heavy metals. Adiabatic values and thresholds are for 0 K, with the same unscaled zero-point energies. Vertical ones have none. An affinity is positive where the anion lies below the neutral.", "neutrals_whose_search_was_refined_in_PBE0-D3(BJ)_in_dft": ["IrCl2"]}, "checks_against_measurements": ["On 24 measured vertical ionisation energies of transition metals' compounds (d⁰ and d¹⁰ halides and oxides, metallocenes and two carbonyls), ωB97M-V is off by a mean of 0.22 eV (2.3%), which passes the limit of 5% that was set beforehand, as do its trends. It had no case like this one, so this counts as unchecked.", "On 23 measured adiabatic ionisation energies of transition metals' compounds (small oxides, carbonyls, Cp compounds and three monofluorides), ωB97M-V is off by a mean of 0.22 eV (2.9%), which passes the limit of 5% that was set beforehand, as do its trends. It had no case like this one, so this counts as unchecked.", "On 36 measured adiabatic electron affinities of transition metals' compounds (mostly oxides and carbonyls, with only two halides), ωB97M-V is off by a mean of 0.20 eV (9.8%), which passes the limit of 12% that was set beforehand, as do its trends. It had no case like this one, so this counts as unchecked.", "On 14 measured vertical detachment energies (two thirds of them of metal halides' closed-shell anions), ωB97M-V is off by a mean of 0.13 eV (2.7%), but that is too few to judge. It gave no value for 1 more. Its mean signed error is -2.0%, and its largest is 0.22 eV. Its differences between related molecules are 17% off, and 5 of the 5 that are clearly not zero have the right sign. The other methods' mean errors are PBE0-D3(BJ) 11.1% on 14, r²SCAN-D4 15.0% on 14, B2GP-PLYP-D3(BJ) 5.4% on 14, CCSD(T) 1.2% on 14.", "On 16 measured thresholds of dissociative ionisation (of halomethanes, three hydrides and three carbonyls), ωB97M-V is off by a mean of 0.25 eV (2.1%), which passes the limit of 3% that was set beforehand, as do its trends. It had no case like this one, so this counts as unchecked.", "Vertical affinities and the other thresholds have no check of their own."], "check_of_the_search": "120 of these molecules, of up to 25 atoms, were drawn at random and calculated again from other starts, with twice the search. Of 63 main-group ones, 59 kept their ionisation energies and adiabatic affinity within 0.05 eV (about 0.5% of an ionisation energy), and in 1 a value changed by over 0.2 eV or only one search found the ion. Of 57 with a transition metal, 54 kept their ionisation energies and adiabatic affinity within 0.05 eV (about 0.5% of an ionisation energy), and in none a value changed by over 0.2 eV or only one search found the ion.", "check_in_a_second_code": "Psi4 1.11 repeated ωB97M-V's single points for 56 small molecules drawn at random, from its own first guess and with no search for the electronic state. Of 99 adiabatic ionisation energies and affinities, 88 agree within 0.02 eV (about 0.2% of an ionisation energy, or 1% of an affinity), and 9 differ by over 0.1 eV. In 8 of those Psi4's total energies are the higher, as they would be if it stopped in a higher state. The median difference is 0.3 meV. ", "doubts": ["Some of these results are doubtful; see the notes after them."], "ionisation": {"vertical_ionisation_energy": {"eV": {"ωB97M-V": 10.23, "PBE0-D3(BJ)": 10.01, "r²SCAN-D4": 9.75, "B2GP-PLYP-D3(BJ)": 9.98, "CCSD(T)": 10.11}, "agreement": "They agree on its sign, and span 0.48 eV (5% of ωB97M-V's).", "of_which_eV": {"spin–orbit": 0.07}}, "adiabatic_ionisation_energy": {"eV": {"ωB97M-V": 9.94, "PBE0-D3(BJ)": 9.76, "r²SCAN-D4": 9.55, "B2GP-PLYP-D3(BJ)": 9.67, "CCSD(T)": 9.82}, "agreement": "They agree on its sign, and span 0.39 eV (4% of ωB97M-V's).", "of_which_eV": {"zero-point": 0.01, "spin–orbit": -0.08}}, "the_ion's_relaxation_from_the_neutral's_structure_in_ωB97M-V_eV": -0.16, "the_orbital_that_is_emptied_in_ωB97M-V": {"percent_on": {"Ir 5d": 66, "Cl 3p": 32}, "rms_radius_Å": 1.5, "without_that_electron_it_is_a": "quartet"}}, "attachment": {"vertical_electron_affinity": {"eV": {"ωB97M-V": 3.11, "PBE0-D3(BJ)": 2.94, "r²SCAN-D4": 2.76, "B2GP-PLYP-D3(BJ)": 3.02, "CCSD(T)": 3.06}, "agreement": "They agree on its sign, and span 0.35 eV (11% of ωB97M-V's).", "of_which_eV": {"spin–orbit": 0.14}}, "adiabatic_electron_affinity": {"eV": {"ωB97M-V": 3.4, "PBE0-D3(BJ)": 3.15, "r²SCAN-D4": 2.99, "B2GP-PLYP-D3(BJ)": 3.27, "CCSD(T)": 3.34}, "agreement": "They agree on its sign, and span 0.41 eV (12% of ωB97M-V's).", "of_which_eV": {"zero-point": 0.02, "spin–orbit": 0.08}}, "anion's_vertical_detachment_energy": {"eV": {"ωB97M-V": 3.6, "PBE0-D3(BJ)": 3.39, "r²SCAN-D4": 3.19, "B2GP-PLYP-D3(BJ)": 3.52, "CCSD(T)": 3.52}, "agreement": "They agree on its sign, and span 0.41 eV (11% of ωB97M-V's).", "of_which_eV": {"spin–orbit": -0.04}}, "the_ion's_relaxation_from_the_neutral's_structure_in_ωB97M-V_eV": -0.33, "the_extra_electron's_orbital_in_the_relaxed_anion_in_ωB97M-V": {"percent_on": {"Ir 5d": 72, "Cl 3p": 18, "F 2p": 7}, "rms_radius_Å": 1.6, "without_that_electron_it_is_a": "triplet"}}, "breaking": {"a_threshold_is": "The least energy that an electron has to bring, for two parts at rest in their lowest forms. An ion can appear later than that, since no barrier or rate of breaking is calculated, and attachment happens only at the molecule's resonances, which aren't calculated either. A negative threshold means that the step gives out energy. To break a bond into neutrals or an ion pair, an electron usually has to excite the molecule first, which can take several eV more than the energy given. Only the breaks that are listed were calculated, and another, such as one within a ligand or the loss of H2 or HX, may need less.", "breaks": [{"parts": [{"species": "IrCl2", "name": "iridium dichloride", "spins": {"IrCl2": "quartet", "IrCl2⁺": "quintet", "IrCl2⁻": "triplet"}, "in_ωB97M-V_eV": {"adiabatic ionisation energy": 10.08, "adiabatic electron affinity": 3.04}}, {"species": "F", "name": "fluorine atom", "spins": {"F": "doublet", "F⁺": "triplet", "F⁻": "singlet"}, "in_ωB97M-V_eV": {"adiabatic ionisation energy": 17.43, "adiabatic electron affinity": 3.34}}], "thresholds": [{"bond dissociation energy at 0 K": "IrFCl2 → IrCl2 + F", "eV": {"ωB97M-V": 3.12, "PBE0-D3(BJ)": 3.21, "r²SCAN-D4": 3.46, "B2GP-PLYP-D3(BJ)": 3.18, "CCSD(T)": 3.15}, "agreement": "They agree on its sign, and span 0.34 eV (11% of ωB97M-V's).", "of_which_eV": {"zero-point": -0.06, "spin–orbit": -0.08}}, {"dissociative ionisation": "e⁻ + IrFCl2 → IrCl2⁺ + F + 2 e⁻", "eV": {"ωB97M-V": 13.2, "PBE0-D3(BJ)": 12.98, "r²SCAN-D4": 13.18, "B2GP-PLYP-D3(BJ)": 13.07, "CCSD(T)": 13.13}, "agreement": "They agree on its sign, and span 0.22 eV (2% of ωB97M-V's).", "of_which_eV": {"zero-point": -0.06, "spin–orbit": -0.09}, "dissociation_energy_of_IrFCl2⁺_into_these_in_ωB97M-V_eV": 3.26}, {"dissociative ionisation": "e⁻ + IrFCl2 → IrCl2 + F⁺ + 2 e⁻", "eV": {"ωB97M-V": 20.55, "PBE0-D3(BJ)": 20.64, "r²SCAN-D4": 20.98, "B2GP-PLYP-D3(BJ)": 20.55, "CCSD(T)": 20.48}, "agreement": "They agree on its sign, and span 0.50 eV (2% of ωB97M-V's).", "of_which_eV": {"zero-point": -0.06, "spin–orbit": -0.08}, "dissociation_energy_of_IrFCl2⁺_into_these_in_ωB97M-V_eV": 10.62}, {"dissociative attachment": "e⁻ + IrFCl2 → IrCl2⁻ + F", "eV": {"ωB97M-V": 0.09, "PBE0-D3(BJ)": 0.27, "r²SCAN-D4": 0.58, "B2GP-PLYP-D3(BJ)": 0.12, "CCSD(T)": 0.09}, "agreement": "They agree on its sign, and span 0.49 eV (544% of ωB97M-V's).", "of_which_eV": {"zero-point": -0.07, "spin–orbit": -0.08}, "dissociation_energy_of_IrFCl2⁻_into_these_in_ωB97M-V_eV": 3.49}, {"dissociative attachment": "e⁻ + IrFCl2 → IrCl2 + F⁻", "eV": {"ωB97M-V": -0.21, "PBE0-D3(BJ)": -0.01, "r²SCAN-D4": 0.17, "B2GP-PLYP-D3(BJ)": -0.17, "CCSD(T)": -0.19}, "agreement": "They disagree on its sign, and span 0.38 eV (181% of ωB97M-V's).", "of_which_eV": {"zero-point": -0.06, "spin–orbit": -0.08}, "dissociation_energy_of_IrFCl2⁻_into_these_in_ωB97M-V_eV": 3.19}, {"ion pair": "e⁻ + IrFCl2 → IrCl2⁺ + F⁻ + e⁻", "eV": {"ωB97M-V": 9.87, "PBE0-D3(BJ)": 9.76, "r²SCAN-D4": 9.89, "B2GP-PLYP-D3(BJ)": 9.71, "CCSD(T)": 9.79}, "agreement": "They agree on its sign, and span 0.18 eV (2% of ωB97M-V's).", "of_which_eV": {"zero-point": -0.06, "spin–orbit": -0.09}}]}, {"parts": [{"species": "IrFCl", "name": "chlorofluoroiridium", "spins": {"IrFCl": "quartet", "IrFCl⁺": "quintet", "IrFCl⁻": "triplet"}, "in_ωB97M-V_eV": {"adiabatic ionisation energy": 10.28, "adiabatic electron affinity": 2.77}}, {"species": "Cl", "name": "chlorine atom", "spins": {"Cl": "doublet", "Cl⁺": "triplet", "Cl⁻": "singlet"}, "in_ωB97M-V_eV": {"adiabatic ionisation energy": 12.99, "adiabatic electron affinity": 3.59}}], "thresholds": [{"bond dissociation energy at 0 K": "IrFCl2 → IrFCl + Cl", "eV": {"ωB97M-V": 2.42, "PBE0-D3(BJ)": 2.62, "r²SCAN-D4": 2.77, "B2GP-PLYP-D3(BJ)": 2.5, "CCSD(T)": 2.43}, "agreement": "They agree on its sign, and span 0.35 eV (14% of ωB97M-V's).", "of_which_eV": {"zero-point": -0.04, "spin–orbit": -0.14}}, {"dissociative ionisation": "e⁻ + IrFCl2 → IrFCl⁺ + Cl + 2 e⁻", "eV": {"ωB97M-V": 12.7, "PBE0-D3(BJ)": 12.64, "r²SCAN-D4": 12.74, "B2GP-PLYP-D3(BJ)": 12.66, "CCSD(T)": 12.63}, "agreement": "They agree on its sign, and span 0.11 eV (1% of ωB97M-V's).", "of_which_eV": {"zero-point": -0.03, "spin–orbit": -0.14}, "dissociation_energy_of_IrFCl2⁺_into_these_in_ωB97M-V_eV": 2.76}, {"dissociative ionisation": "e⁻ + IrFCl2 → IrFCl + Cl⁺ + 2 e⁻", "eV": {"ωB97M-V": 15.41, "PBE0-D3(BJ)": 15.6, "r²SCAN-D4": 15.79, "B2GP-PLYP-D3(BJ)": 15.39, "CCSD(T)": 15.33}, "agreement": "They agree on its sign, and span 0.46 eV (3% of ωB97M-V's).", "of_which_eV": {"zero-point": -0.04, "spin–orbit": -0.11}, "dissociation_energy_of_IrFCl2⁺_into_these_in_ωB97M-V_eV": 5.47}, {"dissociative attachment": "e⁻ + IrFCl2 → IrFCl⁻ + Cl", "eV": {"ωB97M-V": -0.35, "PBE0-D3(BJ)": -0.11, "r²SCAN-D4": 0.09, "B2GP-PLYP-D3(BJ)": -0.34, "CCSD(T)": -0.43}, "agreement": "They disagree on its sign, and span 0.52 eV (149% of ωB97M-V's).", "of_which_eV": {"zero-point": -0.05, "spin–orbit": 0.0}, "dissociation_energy_of_IrFCl2⁻_into_these_in_ωB97M-V_eV": 3.05}, {"dissociative attachment": "e⁻ + IrFCl2 → IrFCl + Cl⁻", "eV": {"ωB97M-V": -1.17, "PBE0-D3(BJ)": -0.89, "r²SCAN-D4": -0.8, "B2GP-PLYP-D3(BJ)": -1.01, "CCSD(T)": -1.09}, "agreement": "They agree on its sign, and span 0.37 eV (32% of ωB97M-V's).", "of_which_eV": {"zero-point": -0.04, "spin–orbit": -0.1}, "dissociation_energy_of_IrFCl2⁻_into_these_in_ωB97M-V_eV": 2.24}, {"ion pair": "e⁻ + IrFCl2 → IrFCl⁺ + Cl⁻ + e⁻", "eV": {"ωB97M-V": 9.12, "PBE0-D3(BJ)": 9.12, "r²SCAN-D4": 9.17, "B2GP-PLYP-D3(BJ)": 9.15, "CCSD(T)": 9.11}, "agreement": "They agree on its sign, and span 0.06 eV (1% of ωB97M-V's).", "of_which_eV": {"zero-point": -0.03, "spin–orbit": -0.1}}]}], "notes": ["In ωB97M-V the lowest dissociative ionisation here is e⁻ + IrFCl2 → IrFCl⁺ + Cl + 2 e⁻, at 12.70 eV. It's the lowest in the other methods too.", "In ωB97M-V the lowest dissociative attachment here is e⁻ + IrFCl2 → IrFCl + Cl⁻, at -1.17 eV. It's the lowest in the other methods too."]}, "structures": [{"species": "IrFCl2", "spin": "triplet", "⟨S²⟩_in_ωB97M-V": 2.01, "spins_relaxed": ["singlet", "triplet", "quintet"], "electronic_energies_of_other_low_spins_over_this_one_eV": {"singlet": {"ωB97M-V": 0.31, "PBE0-D3(BJ)": 0.29, "r²SCAN-D4": 0.28, "B2GP-PLYP-D3(BJ)": 0.31, "note": "This is a mixture of spins (⟨S²⟩ is 1.01 in ωB97M-V), so the pure singlet's gap may differ much. It's probably about twice as large."}}, "starts_relaxed": {"by the learned potential": 54, "by DFT": 16}, "in_ωB97X-D3(BJ)": {"parts": [{"part": "Ir", "count": 1, "Hirshfeld_charge_e": 0.37, "Hirshfeld_spin": 1.43}, {"part": "F", "count": 1, "distances_Å": {"Ir–F": 1.853}, "Hirshfeld_charge_e": -0.2, "Hirshfeld_spin": 0.2}, {"part": "Cl", "count": 1, "distances_Å": {"Ir–Cl": 2.181}, "Hirshfeld_charge_e": -0.08, "Hirshfeld_spin": 0.12}, {"part": "Cl", "count": 1, "distances_Å": {"Ir–Cl": 2.172}, "Hirshfeld_charge_e": -0.09, "Hirshfeld_spin": 0.26}], "angles_degrees": {"Cl–Ir–Cl": [102], "Cl–Ir–F": [99, 158]}, "zero_point_energy_eV": 0.121, "harmonic_wavenumbers_cm⁻¹": "111 144 166 425 433 674", "atoms_Å": "Ir 0.000 0.000 0.000; F 0.948 -0.450 -1.527; Cl 0.089 2.173 -0.156; Cl -1.135 -0.284 1.829"}}, {"species": "IrFCl2⁺", "spin": "doublet", "⟨S²⟩_in_ωB97M-V": 0.76, "spins_relaxed": ["doublet", "quartet", "sextet"], "electronic_energies_of_other_low_spins_over_this_one_eV": {"quartet": {"ωB97M-V": 0.03, "PBE0-D3(BJ)": -0.01, "r²SCAN-D4": -0.03, "B2GP-PLYP-D3(BJ)": 0.07}}, "starts_relaxed": {"by the learned potential": 44, "by DFT": 17}, "in_ωB97X-D3(BJ)": {"parts": [{"part": "Ir", "count": 1, "Hirshfeld_charge_e": 0.62, "Hirshfeld_spin": 0.74}, {"part": "F", "count": 1, "distances_Å": {"Ir–F": 1.772}, "Hirshfeld_charge_e": -0.03, "Hirshfeld_spin": 0.11}, {"part": "Cl", "count": 1, "distances_Å": {"Ir–Cl": 2.086}, "Hirshfeld_charge_e": 0.23, "Hirshfeld_spin": 0.18}, {"part": "Cl", "count": 1, "distances_Å": {"Ir–Cl": 2.112}, "Hirshfeld_charge_e": 0.18, "Hirshfeld_spin": -0.03}], "angles_degrees": {"Cl–Ir–Cl": [109], "Cl–Ir–F": [118, 133]}, "zero_point_energy_eV": 0.132, "harmonic_wavenumbers_cm⁻¹": "100 117 157 488 496 770", "atoms_Å": "Ir 0.000 0.000 0.000; F -0.779 -1.591 -0.038; Cl -0.739 1.946 -0.142; Cl 2.098 0.073 0.230"}}, {"species": "IrFCl2⁻", "spin": "doublet", "⟨S²⟩_in_ωB97M-V": 0.76, "spins_relaxed": ["doublet", "quartet"], "electronic_energies_of_other_low_spins_over_this_one_eV": {"quartet": {"ωB97M-V": 0.15, "PBE0-D3(BJ)": 0.12, "r²SCAN-D4": 0.08, "B2GP-PLYP-D3(BJ)": 0.18}}, "starts_relaxed": {"by the learned potential": 40, "by DFT": 17}, "in_ωB97X-D3(BJ)": {"parts": [{"part": "Ir", "count": 1, "Hirshfeld_charge_e": 0.04, "Hirshfeld_spin": 0.85}, {"part": "F", "count": 1, "distances_Å": {"Ir–F": 1.942}, "Hirshfeld_charge_e": -0.36, "Hirshfeld_spin": 0.07}, {"part": "Cl", "count": 1, "distances_Å": {"Ir–Cl": 2.246}, "Hirshfeld_charge_e": -0.32, "Hirshfeld_spin": -0.01}, {"part": "Cl", "count": 1, "distances_Å": {"Ir–Cl": 2.271}, "Hirshfeld_charge_e": -0.36, "Hirshfeld_spin": 0.08}], "angles_degrees": {"Cl–Ir–Cl": [97], "Cl–Ir–F": [92, 170]}, "zero_point_energy_eV": 0.104, "harmonic_wavenumbers_cm⁻¹": "94 103 183 348 387 558", "atoms_Å": "Ir 0.000 0.000 0.000; F 1.002 -0.249 -1.644; Cl 0.109 2.238 -0.162; Cl -1.182 -0.092 1.937"}}], "notes_on_the_results": {"doubts": ["The methods disagree on the spin of IrFCl2⁺: the quartet is lower in r²SCAN-D4, by up to 0.03 eV. The relaxed IrFCl2⁺ is taken as the doublet in every method."]}, "run_times": ["search over shapes, conformers and spins, with the learned potential OrbMol-v2, 2 runs (3 to 4 atoms): 12 to 21 s each on 4 vCPUs (AMD EPYC).", "ωB97X-D3(BJ) relaxations of a neutral species, with its vibrations, and its single points in four functionals and with spin–orbit coupling, and its ions at that structure, its Hartree–Fock orbitals and its dipole in small fields, in PySCF, 5 runs (1 to 4 atoms): 14 to 1,975 s each on 4 vCPUs (AMD EPYC).", "CCSD(T) in a quadruple-zeta basis, in PySCF, 6 runs (4 atoms): 671 to 1,360 s each on 16 vCPUs (AMD EPYC, Intel Xeon).", "search over the ions' shapes, conformers and spins, with the learned potential OrbMol-v2, 3 runs (3 to 4 atoms): 23 to 38 s each on 4 vCPUs (AMD EPYC).", "ωB97X-D3(BJ) relaxations of a cation, with its vibrations, and its single points in four functionals and with spin–orbit coupling, in PySCF, 5 runs (1 to 4 atoms): 10 to 1,281 s each on 4 vCPUs (AMD EPYC).", "ωB97X-D3(BJ) relaxations of an anion, with its vibrations, and its single points in four functionals and with spin–orbit coupling, in PySCF, 5 runs (1 to 4 atoms): 13 to 1,540 s each on 4 vCPUs (AMD EPYC).", "CCSD(T) in a quadruple-zeta basis, in PySCF, 12 runs (3 atoms): 171 to 863 s each on 8 vCPUs (AMD EPYC, Intel Xeon).", "CCSD(T) in a quadruple-zeta basis, in PySCF, 6 runs (1 atoms): 6 to 10 s each on 4 vCPUs (AMD EPYC)."]}